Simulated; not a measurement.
{"formula": "YMnPd6", "space_group": "P4/mmm", "property": "magnetocrystalline anisotropy and orbital moments", "method": {"name": "r²SCAN with spin–orbit coupling, in the projected form, by second variation, summed by tetrahedra", "program": "dft", "known_error": "On 20 ferromagnetic metals in our tests, given their measured structures and orders, it had the measured easy direction for 16 and the anisotropy constant within a factor of two for 10, but another order can reverse its sign. r²SCAN has no unique form for spins that can tilt. On 60 random magnets with small cells, in the DFT code but with smearing, older PAW data and coarser k-meshes, the spin–orbit part in its multicollinear form, which we trust less, differed from the projected form's by a median of 21%, and had the other sign for 6. In the projected form, second variation came within 10% of self-consistent runs for 56 of the 58 of those that had both."}, "notes": ["The anisotropy is for 0 K, and includes the dipolar energy. We haven't tested the orbital moments against measurements.", "An element's sites are numbered as they come in the structure.", "The remaining notes are on the crystal's structure and ground state.", "r²SCAN can give a metal moments that are too large, or that the real one lacks, and can choose the wrong order."], "structure": {"cell": {"a": 4.023, "c": 7.936}, "sites": [["Y", "1a", 0, 0, 0], ["Mn", "1b", 0, 0, 0.5], ["Pd", "1c", 0.5, 0.5, 0], ["Pd", "1d", 0.5, 0.5, 0.5], ["Pd", "4i", 0, 0.5, 0.2636]], "relaxed_in": "r²SCAN", "starting_structure": "a calculated one from the Alexandria database"}, "values": {"anisotropy_constant_MJ_per_m3": -0.28, "anisotropy_energy_meV_per_magnetic_atom": -0.23, "easy_plane_at_right_angles_to": "c", "direction_is_clear_of_the_k_point_error": true, "orbital_moments_μB": {"spins along c": {"Mn": 0.013, "Pd2": -0.002, "Pd3": 0.006}, "spins along a": {"Mn": 0.014, "Pd2": 0.005, "Pd3": 0.003}}}, "ground_state": {"method": "r²SCAN", "program": "dft", "energy_above_hull_meV_per_atom": 23, "magnetic_order": "antiferromagnetic"}, "notes_on_the_results": {"notes": ["In the calculated order, spins are parallel out to 5.69 Å, and opposed in all of the Mn–Mn pairs at 7.94 Å and in none at 8.05 Å. The real crystal's pattern can be another.", "Spin–orbit coupling is added to the collinear state by second variation. In r²SCAN the spin moments within atomic spheres are Mn ±4.21, Pd2 ±0.10, Pd3 ±0.08 μB.", "The spins lie in the plane at right angles to c. Along c they cost 0.226 meV per magnetic atom more, so K = −0.282 MJ/m³, to within about 0.023 from the k-points and how they are summed.", "In meV per magnetic atom, the energy along a less that along c is made of −0.124 from spin–orbit coupling in second variation with smearing, +0.011 from removing the smearing and −0.112 from the dipolar fields between the atoms (without a sample's shape). Half the change in each element's spin–orbit energy is Y +0.001, Mn +0.023, Pd −0.137. That splits what two elements cause together equally between them, and would add up to the first part if second order were exact.", "Orbital moments are means over a site's atoms, projected on orthogonalised (Löwdin) atomic orbitals, in second variation, and positive where parallel to the atom's spin.", "The dipolar part is summed over the spin density of the run without spin–orbit coupling. It leaves out each atom's field on itself, taking an atom to be all the points that lie nearest to it.", "In its projected form, r²SCAN sees the spin density only along the direction that is being tested, so a tilt of the spins away from that direction has no exchange field.", "The finest k-mesh has 1,944 points. The directions' energies are summed on it by tetrahedra, which have no smearing but converge more slowly with the k-mesh. The density, the spin and orbital moments and the elements' shares have a Gaussian smearing of 0.1 eV. The PAW data and the cutoff, of 528 eV, are the defaults of the DFT code."]}, "run_times": {"this_property": ["r²SCAN single point (16 atoms, 243 k-points, spin-polarised): 29 s on 8 vCPUs (Intel Xeon).", "NumPy and SciPy, dipolar sum over the spin density: 8 s on 8 vCPUs (Intel Xeon).", "r²SCAN single point with force-theorem magnetic anisotropy, continued from the converged state (16 atoms, 243 k-points, 1,944-point k-mesh for the non-self-consistent bands, spin-polarised): 5.6 min on 8 vCPUs (Intel Xeon).", "Together these used 49 vCPU-minutes."]}}